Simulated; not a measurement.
{"series": "On ScF₃(100) at its fivefold site, BCl₃ hands one Cl after another to one Sc atom", "what_changes": "the number that the atom has already", "about": "These values are gathered from the members' own records, and the series may have further members that aren't given here. A pair of members is compared in the methods that have both. The methods disagree on it if two put it in opposite orders, each by more than any stated margin, and it's otherwise too close to tell if one is within that margin. Signs are counted likewise. A percentage is null where the mean size is within the margin. Agreement between methods doesn't show that they're right.", "quantities": [{"quantity": "the adsorption energy, in eV", "methods_and_checks": ["A model of a step in thermal atomic layer etching. Materials and reagents are varied systematically, so this pair needn't be a known or workable etch. A star marks what is bound to the surface. Each gas is the one written molecule, though some would condense or form dimers, as those of Al and Ga do strongly. Plane-wave PAW DFT on slabs in the DFT code, with no zero-point terms. A learned potential proposed the structures, r²SCAN+rVV10 converged them, and any other method is a single point on those. This sort missed our check against the temperatures at which chlorosilanes begin to exchange Cl for F on fluoride powders, which tests only an order. Over 14 cases, the path's highest point over the free reagent in r²SCAN+rVV10 put 16 of 22 like pairs (73%) in the measured order, where the mark was 75% and chance gives 50%. No other reagent or sort of surface was tested. Si(CH₃)₄, which doesn't react, lay above SiCl₄ on 5 of the 5 fluorides that have both values, where the mark was 5 of 6. No single step's measured barrier was found. RPBE has no dispersion term, so can put a state that dispersion binds, as it does a large adsorbed molecule, far too high. The methods' agreement is therefore also counted without it. A search with twice the effort and another seed led DFT to a highest saddle or a product over 0.1 eV lower in 8 of 28 repeated cases (by up to 1.19 eV), and to another sort of outcome in 3. On bare oxides alone, it found a lower one in 4 of 7. "], "members": [{"member": "0", "note": "F* + BCl₃ → Cl* + BFCl₂. The gas is bound as an adduct, by its B to the surface's F. Its own record lists a doubt.", "r²SCAN+rVV10": -1.27, "HSE06-D3(BJ)": -1.19, "rev-vdW-DF2": -0.95, "RPBE": -0.01, "ωB97M-V": -1.31}, {"member": "1", "note": "F* + BCl₃ → Cl* + BFCl₂. The gas is bound as an adduct, by its B to the surface's F. Its own record lists a doubt.", "r²SCAN+rVV10": -1.4, "HSE06-D3(BJ)": -1.32, "rev-vdW-DF2": -1.07, "RPBE": -0.13, "ωB97M-V": -1.44}, {"member": "2", "note": "F* + BCl₃ → Cl* + BFCl₂. The gas is bound as an adduct, by its B to the surface's F. The forms with several ligands are from one search alone. Its starting surface may be metastable. Its own record lists a doubt.", "r²SCAN+rVV10": -1.32, "HSE06-D3(BJ)": -1.27, "rev-vdW-DF2": -1.0, "RPBE": -0.14, "ωB97M-V": -1.31}], "agreement": {"margin": 0.03, "all methods but RPBE": {"on_each_member's_sign": {"agree": 3, "disagree": 0}, "on_each_pair's_order": {"agree": 2, "disagree": 0, "too_close_to_tell": 1}}, "all methods": {"on_each_member's_sign": {"agree": 2, "disagree": 0, "too_close_to_tell": 1}, "on_each_pair's_order": {"agree": 1, "disagree": 0, "too_close_to_tell": 2}}, "HSE06-D3(BJ) against r²SCAN+rVV10": {"on_each_member's_sign": {"agree": 3, "disagree": 0}, "on_each_pair's_order": {"agree": 3, "disagree": 0}, "mean_difference": 0.07, "mean_absolute_difference_as_percent_of_the_mean_size": 5.3, "mean_absolute_difference_in_changes_between_members_as_percent_of_their_mean_size": 23.1}, "rev-vdW-DF2 against r²SCAN+rVV10": {"on_each_member's_sign": {"agree": 3, "disagree": 0}, "on_each_pair's_order": {"agree": 3, "disagree": 0}, "mean_difference": 0.323, "mean_absolute_difference_as_percent_of_the_mean_size": 24.3, "mean_absolute_difference_in_changes_between_members_as_percent_of_their_mean_size": 7.7}, "ωB97M-V against r²SCAN+rVV10": {"on_each_member's_sign": {"agree": 3, "disagree": 0}, "on_each_pair's_order": {"agree": 2, "disagree": 0, "too_close_to_tell": 1}, "mean_difference": -0.0233, "mean_absolute_difference_as_percent_of_the_mean_size": 2.3, "mean_absolute_difference_in_changes_between_members_as_percent_of_their_mean_size": 38.5}, "RPBE against r²SCAN+rVV10": {"on_each_member's_sign": {"agree": 2, "disagree": 0, "too_close_to_tell": 1}, "on_each_pair's_order": {"agree": 2, "disagree": 0, "too_close_to_tell": 1}, "mean_difference": 1.24, "mean_absolute_difference_as_percent_of_the_mean_size": 93.0, "mean_absolute_difference_in_changes_between_members_as_percent_of_their_mean_size": 69.2}}}, {"quantity": "the reaction energy, in eV", "methods_and_checks": ["A model of a step in thermal atomic layer etching. Materials and reagents are varied systematically, so this pair needn't be a known or workable etch. A star marks what is bound to the surface. Each gas is the one written molecule, though some would condense or form dimers, as those of Al and Ga do strongly. Plane-wave PAW DFT on slabs in the DFT code, with no zero-point terms. A learned potential proposed the structures, r²SCAN+rVV10 converged them, and any other method is a single point on those. This sort missed our check against the temperatures at which chlorosilanes begin to exchange Cl for F on fluoride powders, which tests only an order. Over 14 cases, the path's highest point over the free reagent in r²SCAN+rVV10 put 16 of 22 like pairs (73%) in the measured order, where the mark was 75% and chance gives 50%. No other reagent or sort of surface was tested. Si(CH₃)₄, which doesn't react, lay above SiCl₄ on 5 of the 5 fluorides that have both values, where the mark was 5 of 6. No single step's measured barrier was found. RPBE has no dispersion term, so can put a state that dispersion binds, as it does a large adsorbed molecule, far too high. The methods' agreement is therefore also counted without it. A search with twice the effort and another seed led DFT to a highest saddle or a product over 0.1 eV lower in 8 of 28 repeated cases (by up to 1.19 eV), and to another sort of outcome in 3. On bare oxides alone, it found a lower one in 4 of 7. "], "members": [{"member": "0", "note": "F* + BCl₃ → Cl* + BFCl₂. Its own record lists a doubt.", "r²SCAN+rVV10": -0.56, "HSE06-D3(BJ)": -0.49, "rev-vdW-DF2": -0.42, "RPBE": -0.22, "ωB97M-V": -0.63}, {"member": "1", "note": "F* + BCl₃ → Cl* + BFCl₂. The surface after is in the lowest form that was found with the ligand on that atom, and not the path's own. Its own record lists a doubt.", "r²SCAN+rVV10": -0.54, "rev-vdW-DF2": -0.32, "RPBE": 0.08, "HSE06-D3(BJ)": -0.45, "ωB97M-V": -0.55}, {"member": "2", "note": "F* + BCl₃ → Cl* + BFCl₂. The forms with several ligands are from one search alone. Its starting surface may be metastable. Other bonds changed too, so its value isn't this step's."}], "agreement": {"margin": 0.03, "all methods but RPBE": {"on_each_member's_sign": {"agree": 2, "disagree": 0}, "on_each_pair's_order": {"agree": 0, "disagree": 0, "too_close_to_tell": 1}}, "all methods": {"on_each_member's_sign": {"agree": 1, "disagree": 1}, "on_each_pair's_order": {"agree": 0, "disagree": 0, "too_close_to_tell": 1}}, "HSE06-D3(BJ) against r²SCAN+rVV10": {"on_each_member's_sign": {"agree": 2, "disagree": 0}, "on_each_pair's_order": {"agree": 0, "disagree": 0, "too_close_to_tell": 1}, "mean_difference": 0.08, "mean_absolute_difference_as_percent_of_the_mean_size": 14.5, "mean_absolute_difference_in_changes_between_members_as_percent_of_their_mean_size": null}, "rev-vdW-DF2 against r²SCAN+rVV10": {"on_each_member's_sign": {"agree": 2, "disagree": 0}, "on_each_pair's_order": {"agree": 0, "disagree": 0, "too_close_to_tell": 1}, "mean_difference": 0.18, "mean_absolute_difference_as_percent_of_the_mean_size": 32.7, "mean_absolute_difference_in_changes_between_members_as_percent_of_their_mean_size": null}, "ωB97M-V against r²SCAN+rVV10": {"on_each_member's_sign": {"agree": 2, "disagree": 0}, "on_each_pair's_order": {"agree": 0, "disagree": 0, "too_close_to_tell": 1}, "mean_difference": -0.04, "mean_absolute_difference_as_percent_of_the_mean_size": 7.3, "mean_absolute_difference_in_changes_between_members_as_percent_of_their_mean_size": null}, "RPBE against r²SCAN+rVV10": {"on_each_member's_sign": {"agree": 1, "disagree": 1}, "on_each_pair's_order": {"agree": 0, "disagree": 0, "too_close_to_tell": 1}, "mean_difference": 0.48, "mean_absolute_difference_as_percent_of_the_mean_size": 87.3, "mean_absolute_difference_in_changes_between_members_as_percent_of_their_mean_size": null}}}]}